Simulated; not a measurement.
{"formula": "La3TaPd12", "space_group": "P4/mmm", "property": "electric field gradients and quadrupole couplings", "method": {"name": "r²SCAN", "program": "dft", "known_error": "In our tests on 74 crystals, 83 quadrupole couplings of various elements lay typically 10% from the measured ones, and within 25% four times in five, though small ones can be far off."}, "notes": ["Spin–orbit coupling is left out, which can move the gradients at and beside Ta. In our tests it moved some heavy elements' by next to nothing, and Bi's in Bi₂Se₃ by over half."], "caution": "Some of these results are doubtful; see the notes after them.", "structure": {"cell": {"a": 4.131, "c": 16.558}, "sites": [["La", "1a", 0, 0, 0], ["La", "2g", 0, 0, 0.2544], ["Ta", "1b", 0, 0, 0.5], ["Pd", "1c", 0.5, 0.5, 0], ["Pd", "1d", 0.5, 0.5, 0.5], ["Pd", "2h", 0.5, 0.5, 0.2621], ["Pd", "4i", 0, 0.5, 0.1299], ["Pd", "4i", 0, 0.5, 0.3917]], "relaxed_in": "r²SCAN", "starting_structure": "a calculated one from the Alexandria database"}, "values": {"sites": null}, "ground_state": {"method": "r²SCAN", "program": "dft", "energy_above_hull_meV_per_atom": 15, "magnetic_order": "none"}, "notes_on_the_results": {"notes": ["The gradients are for atoms at rest. Vzz is the tensor's principal value of largest size, in 10²¹ V/m², and η its asymmetry. C_Q is the size of eQVzz/h, for ¹³⁹La, which has spin 7/2 and Q = +206 mb (Stone, IAEA, INDC(NDS)-0833, 2021). A site's number counts its element's sites in the structure's order. None is given as a value, since a gradient at La didn't settle.", "At La1, Vzz = −1.41 along c and η = 0, so ¹³⁹La has C_Q = 7.03 MHz and its highest NQR line at 1.51 MHz.", "The gradient at La2 didn't settle, since its Vzz of about −0.13 changes by 0.10 on a coarser mesh of k-points.", "Vzz at other sites: Ta −9.07, Pd1 −13.8, Pd2 −8.66, Pd3 −12.4, Pd4 −12.9, Pd5 −9.64.", "At another element's site that isn't called unsure, a coarser mesh of k-points may change the gradient by up to a quarter, or by 0.04 × 10²¹ V/m² where it is small."]}, "run_times": {"this_property": ["r²SCAN single point with electric field gradients (16 atoms, 676 k-points): 17 s on 16 vCPUs (AMD EPYC).", "r²SCAN single point with electric field gradients (16 atoms, 288 k-points): 38 s on 4 vCPUs (AMD EPYC).", "Together these used 7.1 vCPU-minutes."]}}